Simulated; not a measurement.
{"formula": "La5SbSe4", "space_group": "Immm", "property": "relaxed structure and formation energy", "method": {"name": "r²SCAN+rVV10", "program": "dft", "known_error": "On compounds with a large volume per atom in our tests, it missed measured formation enthalpies by 0.06 eV per atom and volumes by 1.7% on average. Its competing phases and elements may have used one too. Put on one zero, their energies agreed within 0.13 meV per atom in nine of ten, but about one magnetic run in fifty ended in another state."}, "notes": ["A learned potential took the relaxation's first steps, and DFT finished it. No distortion of lower symmetry was looked for, except any that an order of spins or orbitals brings, so the crystal may be unstable against one.", "The values with spin–orbit coupling rest on a further run, with no atom moved. All the others leave it out.", "The hull is built from a list of measured and predicted phases of these elements, in the same method. Most of those were relaxed by a learned potential and then loosely by DFT, which in a few left the potential's cell as it was.", "The states at the Fermi level are averaged over about 0.1 eV.", "A label such as La1 counts that element's sites, in the structure's order.", "The formation energy is relative to double hcp La, rhombohedral Sb and trigonal Se.", "Our list of phases has no other structure of this formula, so none was compared."], "values": {"formation_energy_eV_per_atom": -2.115, "energy_above_hull_meV_per_atom": 11, "cohesive_energy_eV_per_atom": 5.59, "band_gap_eV": 0.0, "states_at_fermi_level_per_eV_per_atom": 0.56, "unenhanced_sommerfeld_coefficient_mJ_per_K2_per_mol_of_atoms": 1.33, "density_g_per_cm3": 6.38, "volume_Å3_per_atom": 29.45, "magnetic_order": "none", "formation_energy_with_spin_orbit_eV_per_atom": -2.116, "band_gap_with_spin_orbit_eV": 0.0, "states_at_fermi_level_with_spin_orbit_per_eV_per_atom": 0.56, "dimensions_of_bonding": 3, "is_polar": false, "nearest_neighbours_Å": {"La–Se": 3.04, "La–Sb": 3.09}, "neighbours": {"La1": "2 Sb at 3.09 Å and 4 Se at 3.10 Å", "La2": "6 Se (2 at 3.04, 2 at 3.07 and 2 at 3.09 Å) [LaSe₆ octahedron]", "La3": "4 Se (2 at 3.05 and 2 at 3.09 Å) and 2 Sb at 3.17 Å [LaSe₄, with angles of 91, 92 and 176°]", "Sb": "6 La (2 at 3.09 and 4 at 3.17 Å) [octahedron, angles 87 to 93°]", "Se1": "6 La (2 at 3.07, 2 at 3.09 and 2 at 3.10 Å)", "Se2": "6 La (2 at 3.04, 2 at 3.05 and 2 at 3.09 Å)"}, "lowest_mixture_of_other_formulas": [{"formula": "LaSe", "space_group": "Fm-3m", "share_of_atoms": 0.7, "formation_energy_eV_per_atom": -2.274, "structure_is_from": "the Materials Project"}, {"formula": "La3Sb2Se", "space_group": "Fddd", "share_of_atoms": 0.3, "formation_energy_eV_per_atom": -1.783, "structure_is_from": "Alexandria"}], "energy_above_that_mixture_meV_per_atom": 11}, "structure": {"cell": {"a": 4.369, "b": 6.185, "c": 21.802}, "sites": [["La", "2a", 0, 0, 0], ["La", "4i", 0, 0, 0.1997], ["La", "4i", 0, 0, 0.3944], ["Sb", "2d", 0.5, 0, 0.5], ["Se", "4j", 0.5, 0, 0.1007], ["Se", "4j", 0.5, 0, 0.297]], "relaxed_in": "r²SCAN+rVV10", "before_relaxation": {"source": "a calculated one from the Alexandria database", "space_group": "Immm", "cell": {"a": 4.382, "b": 6.202, "c": 21.884}, "sites": [["La", "2a", 0, 0, 0], ["La", "4i", 0, 0, 0.1995], ["La", "4i", 0, 0, 0.3945], ["Sb", "2d", 0.5, 0, 0.5], ["Se", "4j", 0.5, 0, 0.1007], ["Se", "4j", 0.5, 0, 0.297]]}}, "notes_on_the_results": {"notes": ["Through its 4 Se, La1 shares edges with 4 La, and corners with 12 La (La–Se–La 91 to 180°). Through its 6 Se, La2 shares edges with 12 La, and corners with 6 La (La–Se–La 177 to 180°). Through its 4 Se, La3 shares edges with 5 La, and corners with 10 La (La–Se–La 91 to 180°). That count leaves out Sb.", "The relaxed crystal is itself among the listed phases, one from Alexandria.", "No lower state came from starting with parallel or opposed spins."]}, "run_times": {"relaxation_and_ground_state": ["The learned potential PET-MAD, first guess at the structure, which DFT may not use (10 atoms): 13 s on 4 vCPUs (AMD EPYC).", "r²SCAN+rVV10 single point, 2 runs (10 atoms, spin-polarised): 9 s (36 k-points) and 12 s (120 k-points, light settings) on 16 vCPUs.", "r²SCAN+rVV10 single point, 8 runs: from 8 s (10 atoms, 120 k-points, light settings) to 86 s (10 atoms, 120 k-points, spin-polarised, light settings) on 4 vCPUs, summing to 5.1 min.", "r²SCAN+rVV10 single point (20 atoms, 60 k-points, spin-polarised, light settings): 3 s on one H100 GPU.", "r²SCAN+rVV10 relaxation (10 atoms, 120 k-points, 5 steps): 25 s on 16 vCPUs (Intel Xeon).", "r²SCAN+rVV10 relaxation (10 atoms, 336 k-points, 4 steps): 4 s on one H100 GPU.", "r²SCAN+rVV10 single point with band energies (10 atoms, 160 k-points, bands at 156 k-points): 3 s on one H100 GPU.", "r²SCAN+rVV10 single point with density of states (10 atoms, 100 k-points, 800-point k-mesh for the density of states): 75 s on 4 vCPUs (Intel Xeon Platinum 8488C).", "r²SCAN+rVV10+SOC single point with density of states (10 atoms, 100 k-points, 800-point k-mesh for the density of states): 4 s on one H100 GPU.", "Together these used 38 vCPU-minutes and 15 s of an H100."]}}